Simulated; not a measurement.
{"formula": "CuScSnSeS2", "space_group": "Cmcm", "property": "dielectric response", "method": {"name": "r²SCAN perturbation theory, at 0 K", "program": "dft", "known_error": "In our tests against measurements, in r²SCAN, electronic permittivities over 5, in transition metals' compounds, were typically 16% too high (12 crystals)."}, "notes": ["In our tests on crystals that have gaps under 1.5 eV and no Pb or Bi, the electronic permittivity was up to 40% off.", "Our six compounds of Cu had electronic permittivities 15 to 38% too high.", "The indices and the reflectance, at normal incidence, hold well below the gap and above the vibrations, and the polarisability is by Clausius and Mossotti's relation. A single permittivity is a mean over directions, and the single index and the reflectance follow from the mean electronic permittivity. The principal indices are listed lowest first, and the birefringence is their spread.", "Tensors have x along a and y in the plane of a and b, and a Born tensor is that of the atom at its site's listed position, with a row for each direction of the field.", "The listed frequencies are harmonic, at Γ and transverse, with each degenerate set given once, and a negative one is imaginary. Stability away from Γ wasn't calculated.", "The values leave out spin–orbit coupling.", "The remaining notes are on the crystal's structure and ground state.", "r²SCAN puts Cu's and Ag's filled d levels too high, so such a compound's gap is typically 0.6 to 1.1 eV too narrow, and can close."], "caution": "Some of these results are doubtful; see the notes after them.", "structure": {"cell": {"a": 3.803, "b": 12.922, "c": 10.065}, "sites": [["Cu", "4c", 0, 0.4658, 0.25], ["Sc", "4a", 0, 0, 0], ["Sn", "4c", 0, 0.7689, 0.25], ["Se", "4c", 0, 0.086, 0.25], ["S", "8f", 0, 0.3691, 0.0615]], "relaxed_in": "r²SCAN", "starting_structure": "a calculated one from the Open Quantum Materials Database"}, "values": {"static_permittivity": null, "electronic_permittivity": 11.7, "ionic_permittivity": null, "refractive_index": 3.42, "principal_refractive_indices": [3.289, 3.428, 3.544], "birefringence": 0.255, "reflectance_below_the_gap": 0.3, "electronic_polarisability_Å3_per_formula_unit": 23.1, "static_permittivity_tensor": null, "electronic_permittivity_tensor": [[12.6, 0, 0], [0, 11.8, 0], [0, 0, 10.8]], "born_charges_e": [{"site": "Cu", "mean": 0.31, "tensor": [[0.4, 0, 0], [0, 0.52, 0], [0, 0, 0.01]]}, {"site": "Sc", "mean": 4.27, "tensor": [[4.57, 0, 0], [0, 3.13, 1.08], [0, -0.91, 5.11]]}, {"site": "Sn", "mean": 4.89, "tensor": [[5.71, 0, 0], [0, 5.55, 0], [0, 0, 3.4]]}, {"site": "Se", "mean": -3.08, "tensor": [[-2.67, 0, 0], [0, -3.34, 0], [0, 0, -3.22]]}, {"site": "S", "mean": -3.19, "tensor": [[-4.0, 0, 0], [0, -2.93, 0.42], [0, 1.37, -2.65]]}], "infrared_active_frequencies_cm-1": [-73, 20, 72, 79, 92, 116, 118, 171, 177, 182, 187, 206, 228, 287, 288, 298], "permittivity_that_each_adds": null, "other_optical_frequencies_cm-1": [-54, 55, 64, 69, 84, 92, 107, 146, 151, 167, 185, 190, 193, 238, 255, 287, 288], "highest_polar_longitudinal_frequency_cm-1": 319}, "ground_state": {"method": "r²SCAN", "program": "dft", "energy_above_hull_meV_per_atom": 102, "magnetic_order": "none"}, "notes_on_the_results": {"notes": ["The least direct gap is only 1.34 eV in r²SCAN, whose gaps are usually too narrow, so the electronic permittivity and the figures that grow with it may be too large. In our tests r²SCAN's ε∞ was 7% above measurement in GaAs, but 29% in Cu₂O, whose band edge has d states.", "The static permittivity is too unsure to count as a result. A vibration at Γ is imaginary, at 73i cm⁻¹, so in r²SCAN the crystal would distort, unless zero-point motion or heat holds it. The ions' response holds only at a minimum. Moving the atoms along the vibration at 73i cm⁻¹ would lower the space group to Ama2. From the electrons and the real vibrations alone, the static permittivity would be 27.4 along a, 60.3 along b and 219 along c, with a mean of 102. That leaves out a polar vibration that came out imaginary or at zero, so a real crystal's value may be far higher for a field along that vibration's dipole.", "The lowest optical vibration's kinetic energy is 57% Sn and 28% S, and the highest one's 70% S and 21% Sc.", "The structure's symmetry forbids piezoelectricity."]}, "run_times": {"this_property": ["r²SCAN DFPT Γ-point phonons, permittivity and Born charges with their ground state (12 atoms, 96 k-points, further k-points of its own for the field's response): 73 s on 16 vCPUs (Intel Xeon)."]}}